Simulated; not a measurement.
{"formula": "CsGaHP3O10", "space_group": "Pca2_1", "property": "electric field gradients and quadrupole couplings", "method": {"name": "r²SCAN", "program": "dft", "known_error": "In our tests on 74 crystals, 83 quadrupole couplings of various elements lay typically 10% from the measured ones, and within 25% four times in five, though small ones can be far off."}, "notes": ["The gradients are for atoms at rest. Vzz is the tensor's principal value of largest size. A coupling is the size of eQVzz/h, for the isotope's tabulated quadrupole moment Q (Stone, IAEA, INDC(NDS)-0833, 2021). A site's number counts its element's sites in the structure's order.", "Our tests had no ²H. Where water or a CH₃, NH₃ or NH₄ group turns, a measured coupling is an average, and can be far smaller.", "The remaining notes are on the crystal's structure and ground state.", "The gap in r²SCAN is typically 20 to 30% too narrow, by our tests."], "caution": "Some of these results are doubtful; see the notes after them.", "structure": {"cell": {"a": 11.796, "b": 4.976, "c": 15.749}, "sites": [["Cs", "4a", 0.1205, 0.0278, 0], ["Ga", "4a", 0.1847, 0.0007, 0.2656], ["H", "4a", 0.1352, 0.4874, 0.5091], ["P", "4a", 0.0663, 0.7589, 0.7603], ["P", "4a", 0.0983, 0.5063, 0.3736], ["P", "4a", 0.2384, 0.5, 0.6514], ["O", "4a", 0.0216, 0.5477, 0.8285], ["O", "4a", 0.0308, 0.0827, 0.2259], ["O", "4a", 0.0662, 0.4495, 0.4677], ["O", "4a", 0.1123, 0.5778, 0.6864], ["O", "4a", 0.1245, 0.801, 0.3636], ["O", "4a", 0.1603, 0.9105, 0.803], ["O", "4a", 0.1768, 0.6821, 0.1947], ["O", "4a", 0.1872, 0.3156, 0.3408], ["O", "4a", 0.2325, 0.5454, 0.5567], ["O", "4a", 0.2459, 0.2042, 0.1711]], "relaxed_in": "r²SCAN", "starting_structure": "a calculated one from the Materials Project"}, "values": {"sites": {"Cs": {"Vzz_1e21_V_per_m2": 4.12, "asymmetry": 0.69, "isotope": "133Cs", "quadrupole_coupling_size_MHz": 0.342, "highest_NQR_line_MHz": 0.07}, "Ga": {"Vzz_1e21_V_per_m2": 1.84, "asymmetry": 0.57, "Vzz_axis": "at 64° to its shortest bond (to O)", "isotope": "69Ga", "quadrupole_coupling_size_MHz": 7.6, "highest_NQR_line_MHz": 4.0}, "H": {"Vzz_1e21_V_per_m2": 1.4, "asymmetry": 0.23, "isotope": "2H", "quadrupole_coupling_size_MHz": 0.097, "highest_NQR_line_MHz": 0.078}, "P1": {"Vzz_1e21_V_per_m2": -6.16, "asymmetry": 0.55}, "P2": {"Vzz_1e21_V_per_m2": 5.74, "asymmetry": 0.57}, "P3": {"Vzz_1e21_V_per_m2": 7.04, "asymmetry": 0.18}, "O1": {"Vzz_1e21_V_per_m2": 13.5, "asymmetry": 0.36, "isotope": "17O", "quadrupole_coupling_size_MHz": 8.35, "highest_NQR_line_MHz": 2.45}, "O2": {"Vzz_1e21_V_per_m2": 9.72, "asymmetry": 0.39, "isotope": "17O", "quadrupole_coupling_size_MHz": 6.02, "highest_NQR_line_MHz": 1.75}, "O3": {"Vzz_1e21_V_per_m2": 10.2, "asymmetry": 0.89, "isotope": "17O", "quadrupole_coupling_size_MHz": 6.33, "highest_NQR_line_MHz": 1.7}, "O4": {"Vzz_1e21_V_per_m2": 13.4, "asymmetry": 0.33, "isotope": "17O", "quadrupole_coupling_size_MHz": 8.33, "highest_NQR_line_MHz": 2.45}, "O5": {"Vzz_1e21_V_per_m2": 9.52, "asymmetry": 0.25, "isotope": "17O", "quadrupole_coupling_size_MHz": 5.89, "highest_NQR_line_MHz": 1.75}, "O6": {"Vzz_1e21_V_per_m2": 9.73, "asymmetry": 0.43, "isotope": "17O", "quadrupole_coupling_size_MHz": 6.02, "highest_NQR_line_MHz": 1.75}, "O7": {"Vzz_1e21_V_per_m2": 10.1, "asymmetry": 0.43, "isotope": "17O", "quadrupole_coupling_size_MHz": 6.27, "highest_NQR_line_MHz": 1.82}, "O8": {"Vzz_1e21_V_per_m2": 10.0, "asymmetry": 0.51, "isotope": "17O", "quadrupole_coupling_size_MHz": 6.21, "highest_NQR_line_MHz": 1.78}, "O9": {"Vzz_1e21_V_per_m2": 8.54, "asymmetry": 0.43, "isotope": "17O", "quadrupole_coupling_size_MHz": 5.29, "highest_NQR_line_MHz": 1.53}, "O10": {"Vzz_1e21_V_per_m2": 10.1, "asymmetry": 0.23, "isotope": "17O", "quadrupole_coupling_size_MHz": 6.26, "highest_NQR_line_MHz": 1.86}}}, "ground_state": {"method": "r²SCAN", "program": "dft", "energy_above_hull_meV_per_atom": 0, "magnetic_order": "none"}, "notes_on_the_results": {"notes": ["By Löwdin's projections, Ga's p orbital along the axis of Vzz holds 0.41 electrons, and the two across it 0.42 each on average. These counts move charge from anions to cations, so they compare only between sites with like neighbours, and to about 0.03 electron. In our tests an imbalance of under 0.2 electron followed the gradient poorly.", "Where the asymmetry is near 1, Vzz's sign and axis say little."]}, "run_times": {"this_property": ["r²SCAN single point with electric field gradients (64 atoms, 48 k-points): 27 s on 16 vCPUs (AMD EPYC).", "r²SCAN single point (64 atoms, 48 k-points): 2.8 min on 16 vCPUs (Intel Xeon).", "Together these used 53 vCPU-minutes."]}}